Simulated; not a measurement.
{"formula": "SrIr2Al9", "space_group": "P6/mmm", "property": "orbital make-up of the electronic states", "method": {"name": "r²SCAN, with Löwdin's projections of the states", "program": "our DFT code", "known_error": "In our tests on 61 crystals, our DFT code and VASP agreed within 0.05 eV on a centre and 1 point on a share nine times in ten, but another choice of orbitals often changes a share by 10 to 60% of itself, and typically moves a centre by 0.1 eV, or by 0.3 for an early metal's d and 0.7 for a metal's p."}, "notes": ["Our DFT code projects the states on free atoms' orbitals, made orthogonal by Löwdin's method, and our own script averages over energy, so counts and shares are approximate.", "A shell's centre is the mean energy of the middle 80% of its filled states, over all its element's atoms, and its marks are the means around their 10% and 90% points. Its count includes its share of the bonds, so a formally empty shell has one too.", "Energies are from the Fermi level, and states are counted down to −12 eV, or −17 for Al 3p. A shell may have gaps between its marks, so its centre is a mean and needn't be a level. Weight in a distant band can pull a mark far out, and the centre too.", "Densities of states are of both spins, and are converged to about 5%, except beside narrow peaks and in dips. Those at the Fermi level are averaged over about 0.1 eV, so beside a steep edge they take in its tail.", "The rest of the states lies in shells that aren't named, such as most elements' outer s, or in no orbital, as between the atoms. Most metals' empty p shells aren't projected on, so their neighbours' counts and shares take in part of that weight.", "The empty d shell of Sr is projected on for the shares, and not for the counts.", "The d shell of Sr is wide enough to take in part of the neighbours' states, so its weight at the Fermi level can be too high.", "These states are calculated without spin–orbit coupling, which would split Ir 5d."], "structure": {"cell": {"a": 8.126, "c": 4.003}, "sites": [["Sr", "1a", 0, 0, 0], ["Ir", "2c", "1/3", "2/3", 0], ["Al", "3f", 0.5, 0, 0], ["Al", "6m", 0.2117, 0.4234, 0.5]], "relaxed_in": "r²SCAN", "starting_structure": "a calculated one from the Open Quantum Materials Database"}, "values": {"filled_shells": {"Ir 5d": {"electrons_per_atom": 8.2, "centre_eV": -4.17, "lower_mark_eV": -5.9, "upper_mark_eV": -1.9}, "Al 3p": {"electrons_per_atom": 2.2, "centre_eV": -3.73, "lower_mark_eV": -8.0, "upper_mark_eV": -0.9}}, "states_at_the_fermi_level_per_eV_per_atom": 0.12, "mean_states_per_eV_per_atom_in_ranges_from_the_fermi_level": {"−1.5 to 0 eV": 0.34, "−0.3 to 0 eV": 0.15, "0 to 0.3 eV": 0.11, "0 to 1.5 eV": 0.3}, "shares_at_the_fermi_level_percent": {"Al 3p": 62, "Ir 5d": 13, "Sr 4d": 10, "the rest": 15}, "states_at_the_fermi_level_per_eV_per_atom_of_its_element": {"Sr 4d": 0.14, "Ir 5d": 0.09, "Al 3p": 0.1}}, "ground_state": {"method": "r²SCAN", "program": "our DFT code", "energy_above_hull_meV_per_atom": 0, "magnetic_order": "none"}, "notes_on_the_results": {"notes": ["Within 1.5 eV of the Fermi level the density of states, per eV and atom and averaged over about 0.1 eV, is highest (0.56) at +1.45 eV. Within 1.5 eV of the Fermi level it is lowest (0.098) at +0.40 eV."]}, "run_times": {"this_property": ["Our DFT code, r²SCAN single point with density of states, 2 runs (12 atoms, 225 k-points, 1,600-point k-mesh for the density of states): 10 to 13 s each on 16 vCPUs (AMD EPYC).", "Of these, the runs added for the analysis of the shells (methods run: r²SCAN) used 2.7 vCPU-minutes.", "Of these, the runs added for the analysis of the Fermi level (methods run: r²SCAN) used 3.5 vCPU-minutes.", "A calculation may also rest on runs that weren't added for it."]}}